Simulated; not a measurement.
{"fragment": "MoBr4", "formula": "MoBr4", "covered_by": "Si*, 12 in the cell, or 10.7 a nm²", "face": "Mo(110)", "about": "Part of a network of reactions for the thermal atomic layer deposition of Mo on itself. The slab was cut from the crystal at rev-vdW-DF2's lattice (a = 3.149 Å), and is 6.7 Å thick, with its lowest 50% of atoms held. In rev-vdW-DF2's tests of this slab with Cl, CO and an adatom, a finer k-mesh than the energies' moved an energy of adsorption by up to 0.03 eV (1.5%), a wider cell (where the site was the same) by 0.02 eV (0.8%), and more held layers by 0.02 eV (0.9%), where the percentages are of those energies' mean size. ", "method": "Plane-wave PAW DFT in our DFT code. rev-vdW-DF2 made the structures and vibrations, from starts that learned potentials proposed, and r²SCAN+rVV10, optB88-vdW and RPBE are single points on those structures. optB88-vdW is close kin to rev-vdW-DF2, so their agreement shows little. RPBE has no dispersion, so it binds large fragments too weakly, to the slab and to each other. A star marks what is adsorbed. Energies are electronic, with no zero-point energy unless they say so. PET-MAD ran with D3 dispersion. The slab is Mo64, with its lowest 32 atoms held, in a cell of 1.12 nm² by 25 Å, with a dipole correction. Its k-mesh is 2×2 shifted for structures and 3×3 for energies, which are extrapolated from a Gaussian smearing of 0.2 eV. Each energy had a search for lower electronic states. rev-vdW-DF2's also tested for a magnet, and the other methods have spin only where it found one. In a bond or a structure the slab's atoms are marked (s) and the layer's (l), and z is from the slab's highest atom under the layer alone. Atoms count as bonded within 1.22 times the sum of their covalent radii plus 0.1 Å, and hollows of different stacking aren't told apart. Wavenumbers are with the slab held still, so by the reduced mass the stretch of a bond to one of its atoms is too low, by up to about half where that atom is much the lighter. The layer is held still too, so the stretch of a heavy atom's bond to one of its light atoms can be several times too low. The layer serves as the surface. Its atoms stay near their places in the lowest arrangement found in which all touch the slab, and none of the slab's moves by over about 1.8 Å. Each energy is taken against that layer alone. Whatever the equation names is added to the whole layer. Whether such a layer would form, or last at a process's temperature, isn't tested here.", "the_layer_alone_in_rev-vdW-DF2": {"copies_by_their_bonds": {"Si to 4 Mo": 8, "Si to 3 Mo": 4}, "contacts_of_bonding_length_between_copies": {"Si–Si": 12}}, "known_errors": ["Against 9 binding energies of H, O and small molecules on Ru, Rh and Ir, derived from measurements, the mean absolute error was 0.33 eV (29% of the mean size) in rev-vdW-DF2, 0.49 (43%) in r²SCAN+rVV10, 0.33 (29%) in optB88-vdW and 0.29 (25%) in RPBE. In rev-vdW-DF2, all of them were too strong. RPBE's error is mostly that of NH₃ and two alkanes, which it binds too weakly or not at all. In rev-vdW-DF2, 7 differences between them of over 0.2 eV (0.61 on average) were 25% off, and 100% had the right sign. So rev-vdW-DF2 missed our pass mark (0.2 eV and 25%, with differences under 50% off and 85% right in sign). Trends between faces are barely tested. No measured case had a halogen, a precursor or a large ligand, or was on Mo or a compound.", "In all 26 whole reactions that were checked against tabulated enthalpies (of metal halides, carbonyls and RuO₄), all four methods put the way from the gaseous precursor to the film too far uphill, by a mean 1.6 to 1.9 eV a molecule (47% to 57% of the mean size). Their spread doesn't show this error, and how it's shared among the steps is unknown.", "That check is of clean faces. Among spectators only two values were checked, water's binding among O on Ru and CO's barrier to burning among O on Rh (with 0.44 of a layer, against the measured 0.5), and the mean absolute error was 0.18 eV (20% of the mean size) in rev-vdW-DF2, 0.33 (37%) in r²SCAN+rVV10, 0.18 (21%) in optB88-vdW and 0.27 (30%) in RPBE. These are too few for a pass.", "A lower arrangement may exist. A fragment that is no step's reactant has seldom had such a start.", "Of 161 random states and tops on covered faces, a search twice as long from another seed found one lower by over 0.1 eV for 29 (18%), by 1.12 eV at most, and only a higher one for 25. It found one for 1 of the 2 that had none.", "In 14 random cases with no spin in the narrower cells, VASP's r²SCAN+rVV10 gave the saddles' heights over their two ends within 0.008 eV of this program's on average (1.0% of their mean size), and 0.04 eV at worst."], "search": "The learned potential PET-MAD relaxed 112 starts, and then 96 changes to the lowest. The starts brought the free molecule down onto the layer, and as that could bond its centre to the surface, 72 more were docked. Another learned potential relaxed the lowest again, with more starts. DFT relaxed 5 of the proposed structures.", "reaction": "MoBr4(g) → MoBr4*", "its_energy_eV": {"covered": {"rev-vdW-DF2": -2.56, "r²SCAN+rVV10": -2.58, "optB88-vdW": -2.45, "RPBE": -0.91, "range": "1.67 eV, 79% of their mean size (0.13 eV without RPBE)", "signs": "agree"}, "clean": {"rev-vdW-DF2": -6.38, "r²SCAN+rVV10": -6.63, "optB88-vdW": -6.23, "RPBE": -4.08}}, "rise_from_the_clean_face_eV": {"rev-vdW-DF2": 3.82, "r²SCAN+rVV10": 4.05, "optB88-vdW": 3.78, "RPBE": 3.17, "range": "0.88 eV, 24% of their mean size (0.27 eV without RPBE)", "signs": "agree"}, "in_rev-vdW-DF2": {"bonded": "Mo to 1 Mo and 3 Si; Br to 1 Si (×2)", "bonded_on_the_clean_face": "Mo to 3 Mo; Br to 3 Mo (×3); Br to 2 Mo", "bonds_to_the_slab_Å": {"Mo1–Si(l)": [2.5, 2.56, 2.58], "Mo1–Mo(s)": [3.43], "Br2–Si(l)": [2.42], "Br5–Si(l)": [2.42]}, "own_bonds_Å": {"Mo1–Br2": 2.73, "Mo1–Br3": 2.49, "Mo1–Br4": 2.54, "Mo1–Br5": 2.89}, "bader_charge_e": -0.86, "bader_charges_e": {"Mo1": 0.92, "Br2": -0.47, "Br3": -0.4, "Br4": -0.44, "Br5": -0.47}, "work_function_eV": {"the_layer_alone": 5.19, "with_it": 5.49}, "structure_Å": "Mo1 0.00 0.00 3.45; Br2 0.13 2.67 3.98; Br3 -1.72 -0.15 5.25; Br4 2.08 0.09 4.89; Br5 0.08 -2.83 4.04; Mo(s) 0.07 -0.01 0.02; Si(l) -1.65 -1.19 1.99; Si(l) -1.56 1.22 1.82; Si(l) 1.63 -1.18 1.83; Si(l) 0.13 3.67 1.78; Si(l) 0.05 -3.72 1.79"}, "doubts": ["Some of these results are doubtful; see the notes after them."], "notes_on_the_results": {"doubts": ["In rev-vdW-DF2 4 of 6 starts of MoBr4* on the clean face didn't stay as they were. The lowest of those became Mo* + 4 Br*, 1.16 eV below the given state, which may be short-lived.", "On PET-MAD 110 of 112 starts of MoBr4* on the clean face broke up, so it may split as it lands. Its state is only the lowest that stayed whole."]}, "run_times": ["a search for a fragment's layers with the learned potential PET-MAD (89 atoms): 1,412 s on 16 vCPUs (AMD EPYC).", "anneals by molecular dynamics, and relaxations with a learned potential, and not DFT (76 atoms): 113 s on one shared H100.", "relaxations with a learned potential, and not DFT, 2 runs (76 to 81 atoms): 1 to 39 s each on one shared H100.", "rev-vdW-DF2 relaxation of a slab in our DFT code, 10 runs (76 to 81 atoms): 47 to 1,075 s each on 16 vCPUs (AMD EPYC, Intel Xeon).", "rev-vdW-DF2 single point on a slab in our DFT code, with a search for lower electronic states, 4 runs (76 to 81 atoms): 22 to 484 s each on 16 vCPUs (AMD EPYC, Intel Xeon).", "a search for a fragment's poses with the learned potential PET-MAD (81 atoms): 703 s on 16 vCPUs (AMD EPYC).", "r²SCAN+rVV10 single point on a slab in our DFT code, with a search for lower electronic states, 2 runs (76 to 81 atoms): 166 to 213 s each on 16 vCPUs (AMD EPYC, Intel Xeon).", "optB88-vdW single point on a slab in our DFT code, with a search for lower electronic states, 2 runs (76 to 81 atoms): 41 to 85 s each on 16 vCPUs (AMD EPYC, Intel Xeon).", "RPBE single point on a slab in our DFT code, with a search for lower electronic states, 2 runs (76 to 81 atoms): 49 to 73 s each on 16 vCPUs (Intel Xeon).", "rev-vdW-DF2 force constants of an adsorbate by finite differences in our DFT code (81 atoms): 759 s on 16 vCPUs (Intel Xeon)."]}